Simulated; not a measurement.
{"material": "amorphous SiO₂/largely crystalline HfO₂ with an oxide layer of Bi, at 10.9×10¹⁴ cations/cm²", "family": "thinner and thicker dipole layers between amorphous silica and largely crystalline hafnia", "design": {"dopant": "Bi", "codopant": null, "share": 50, "cations": 12}, "added_cations_1e14_per_cm2": {"Bi": 10.88}, "method": "Learned potentials made this structure. NEP89 quenched the two films, and PET-MAD relaxed them, and then, with every mass set to 25 u, melted the middle of the stack at 5000 K, held it at 3200 K for 4.5 ps, cooled it to 1400 K in 9 ps and then to 100 K, and relaxed it. r²SCAN at 500 eV (PAW, Γ point, dipole correction) then relaxed it for up to 12 steps, towards 0.12 eV/Å. Atoms tagged 0 stayed where the potentials put them, and those tagged 2 moved as one body. The undoped stacks' and crystalline oxides' values were calculated beforehand in the DFT code, with the same PAW files. A threshold shift is the vacuum step of a blank, which is the same stack with a layer of HfO₂, less this stack's. The blank's layer has as many cations as this one. What HSE06 adds to the blank is taken from a blank with eight. No cell was tested for whether bonds still join the silica to the hafnia.", "check_against_measurements": "At this dose the method failed its check. With La, Al and Y, mean shifts from the blank were 0.37 V off, where predicting no shift gives 0.29, though the three came out in the measured order. From the stack with no layer, which wasn't the check's zero, they were 0.20 V off. The measured values were interpolated or scaled from other doses, and the other elements and quantities are unchecked at this one. No measured shift was compared for Bi.", "limits": "There is no silicon channel, gate metal or fixed charge, and the layer was put at the interface by hand. The potentials have no explicit long-range electrostatics. PET-MAD's energies favour large dipoles more than r²SCAN's do, so it probably exaggerates differences between layers. The slab's free faces can set its gap. The melt's height is fixed by an assumed volume for each oxide, which the added thickness mostly repeats.", "note": "This is one small glass. Its step scatters from glass to glass by 0.6 to 1.2 V, depending on the layer, so only the mean of many is a prediction. A state's shares are as the DFT code divides it among the atoms, and another division would give other shares.", "zero_of_the_shifts": "The blank only adds HfO₂ to HfO₂, which should shift nothing, yet its vacuum step lies 0.41 ± 0.05 V from that of the stack with no layer, for an unknown cause. So the zero of these shifts is unsure by about that much, and those from the blank were mostly more negative than the measured ones.", "threshold_shift_of_all_cells_V": {"mean": -0.987, "standard_error": 0.062, "cells": 127, "mean_from_the_stack_with_no_layer": -0.577}, "r2SCAN": {"vacuum_step_hafnia_less_silica_eV": -0.811, "slab_gap_eV": 3.129, "highest_filled_state_shares": {"Si": 0.02, "O": 0.8, "Hf": 0.01, "Bi": 0.18}, "lowest_empty_state_shares": {"Si": 0.01, "O": 0.44, "Hf": 0.03, "Bi": 0.52}, "threshold_shift_V": -0.915, "largest_force_left_eV_per_angstrom": 0.104, "dopants": {"Bi": {"effective_coordination_number": 3.79, "oxygen_bond_angstrom": 2.2, "share_of_its_oxygens_on_Si": 0.39, "share_of_its_oxygens_on_Hf": 0.36}}, "Si_O_Si_bridges": 42, "oxygens_on_one_Si": 12, "O_O_bonds": 0}, "structure_from_the_learned_potentials": {"cell_angstrom": [10.5, 10.5, 31.0], "elements": "Si Si O O O O Si Si O Si Si Si O O Si O O O O O Si Si Si O Si Si O O Si Si O Si O O O O O Si Si O O O O O O O O O O O Si O Si O O O Si O O O Si O O O O O O O O Si Si O O O O O O O O Hf Hf O Hf Hf O O Hf O O Hf Hf O O O Hf O O O O O O O Hf O O Hf Hf Hf Hf O O Hf Hf O O O Hf Hf O O O O O O Hf O O Hf Hf O O O O Hf O O Hf O O O Hf O Hf O Bi O O O Bi O O O O O Bi O Bi O Bi Bi Bi O Bi Bi O O O O O O Bi Bi O Bi", "tags": "010100010111011111010101011000001110111100011011101101011010000110011010122222112222222112211212121211111112222112212221112122121212211111221111111111111111111111111111111111", "positions_angstrom": [[0.085, 1.847, 6.196], [1.512, 8.636, 9.305], [5.733, 1.923, 8.858], [0.531, 0.838, 11.107], [9.48, 2.924, 5.565], [9.494, 8.159, 6.136], [8.336, 3.964, 6.192], [10.394, 7.299, 11.446], [6.788, 7.422, 5.906], [3.146, 3.07, 11.264], [6.722, 2.002, 10.144], [2.048, 0.244, 11.238], [6.843, 3.628, 5.617], [5.56, 6.153, 11.473], [5.527, 7.722, 10.942], [2.089, 5.081, 14.287], [6.968, 8.123, 10.38], [7.71, 9.618, 12.799], [8.656, 5.58, 6.087], [5.603, 0.43, 13.712], [0.212, 9.227, 6.487], [0.156, 4.098, 11.155], [4.4, 2.756, 8.464], [5.923, 4.159, 16.665], [8.275, 7.118, 6.568], [8.037, 7.123, 9.752], [2.341, 9.936, 9.838], [4.267, 8.167, 5.125], [3.259, 9.254, 5.875], [3.869, 7.798, 8.243], [1.657, 8.867, 5.764], [5.261, 3.991, 5.878], [6.434, 0.785, 11.205], [7.384, 4.908, 12.897], [1.184, 8.011, 10.794], [4.216, 2.88, 5.253], [3.762, 3.65, 12.678], [5.59, 0.12, 15.34], [6.784, 4.985, 11.41], [3.844, 3.436, 9.827], [1.594, 2.156, 5.647], [10.28, 0.24, 6.0], [2.362, 7.375, 8.671], [4.579, 7.882, 9.671], [2.218, 9.916, 12.616], [8.092, 7.309, 8.188], [8.275, 1.816, 9.584], [3.131, 1.459, 11.268], [6.503, 3.452, 10.89], [3.715, 9.208, 7.445], [4.855, 2.926, 16.606], [9.393, 7.724, 10.283], [5.203, 6.975, 5.804], [3.789, 3.391, 15.435], [8.313, 3.641, 7.772], [6.912, 9.759, 15.752], [6.225, 10.18, 12.42], [0.012, 2.103, 7.798], [7.772, 5.61, 10.261], [4.516, 6.73, 7.244], [3.172, 1.799, 5.924], [5.078, 5.465, 5.178], [3.427, 1.845, 7.535], [1.699, 3.736, 11.146], [10.035, 3.731, 9.72], [3.462, 0.288, 5.368], [4.916, 3.97, 7.49], [5.627, 1.571, 16.112], [5.244, 8.9, 12.03], [9.313, 2.744, 8.666], [2.823, 3.639, 14.094], [0.502, 9.185, 8.105], [10.16, 0.375, 14.125], [4.31, 4.304, 24.063], [1.834, 2.549, 25.82], [4.643, 6.054, 25.874], [9.893, 2.547, 25.875], [1.834, 6.051, 25.821], [2.87, 0.688, 20.057], [9.298, 6.317, 20.059], [3.2, 9.551, 24.347], [7.083, 9.552, 25.819], [5.788, 7.8, 25.449], [0.536, 4.296, 25.45], [4.31, 0.802, 24.063], [1.783, 7.802, 23.862], [0.536, 7.797, 25.449], [5.688, 9.469, 21.896], [4.157, 7.206, 14.648], [0.539, 0.797, 25.45], [8.451, 9.55, 24.347], [0.387, 9.536, 22.054], [5.44, 0.713, 20.16], [9.563, 0.798, 24.062], [4.163, 2.328, 20.116], [7.033, 7.797, 23.862], [2.808, 7.95, 20.36], [1.834, 9.549, 25.82], [0.064, 7.976, 20.103], [7.084, 6.052, 25.822], [0.416, 2.505, 22.022], [2.982, 9.672, 22.217], [7.052, 4.326, 21.793], [5.412, 7.684, 20.047], [2.855, 5.943, 18.611], [1.384, 7.711, 21.735], [1.721, 4.159, 21.683], [3.199, 6.053, 24.348], [5.786, 0.8, 25.45], [4.642, 9.55, 25.874], [7.081, 2.549, 25.819], [4.243, 9.532, 20.397], [9.385, 9.619, 20.64], [9.894, 6.048, 25.872], [1.783, 4.3, 23.864], [4.449, 9.289, 18.375], [8.45, 2.547, 24.348], [8.45, 6.048, 24.347], [4.64, 2.554, 25.875], [0.434, 5.84, 21.429], [2.998, 2.387, 22.126], [5.668, 5.809, 21.579], [9.56, 4.296, 24.063], [0.793, 0.953, 16.925], [3.2, 2.552, 24.347], [7.033, 0.799, 23.863], [8.18, 2.532, 22.23], [5.785, 4.301, 25.451], [9.568, 2.496, 20.466], [7.03, 4.302, 23.864], [8.193, 6.154, 22.149], [1.783, 0.802, 23.862], [9.561, 7.799, 24.06], [6.704, 7.691, 21.762], [8.24, 0.843, 20.339], [2.871, 6.082, 22.16], [6.787, 0.828, 21.715], [3.427, 4.22, 20.459], [4.312, 7.802, 24.061], [9.893, 9.548, 25.874], [1.64, 0.748, 21.789], [5.499, 7.055, 16.845], [3.909, 6.206, 20.342], [8.162, 9.634, 22.27], [9.165, 0.999, 16.94], [0.063, 5.685, 11.459], [7.714, 6.349, 18.572], [9.844, 3.38, 12.368], [8.048, 4.362, 17.648], [0.915, 3.561, 19.869], [8.05, 8.058, 20.308], [8.825, 4.016, 15.681], [0.312, 0.677, 20.109], [1.626, 8.324, 15.086], [1.45, 4.495, 18.026], [10.16, 5.544, 18.379], [1.184, 10.068, 18.43], [5.783, 2.83, 21.319], [3.534, 8.109, 16.665], [9.414, 1.213, 12.331], [6.646, 8.247, 18.178], [7.84, 6.79, 14.915], [1.826, 0.282, 14.57], [9.23, 5.189, 14.018], [9.285, 2.468, 18.401], [4.172, 9.9, 15.642], [1.808, 2.404, 13.958], [10.016, 7.703, 12.944], [9.503, 9.814, 18.284], [4.234, 2.706, 18.109], [5.832, 5.863, 15.052], [8.708, 8.814, 14.506], [8.498, 4.289, 20.327], [2.374, 7.17, 13.538]]}, "structure_after_r2SCAN": {"cell_angstrom": [10.5, 10.5, 31.0], "elements": "Si Si O O O O Si Si O Si Si Si O O Si O O O O O Si Si Si O Si Si O O Si Si O Si O O O O O Si Si O O O O O O O O O O O Si O Si O O O Si O O O Si O O O O O O O O Si Si O O O O O O O O Hf Hf O Hf Hf O O Hf O O Hf Hf O O O Hf O O O O O O O Hf O O Hf Hf Hf Hf O O Hf Hf O O O Hf Hf O O O O O O Hf O O Hf Hf O O O O Hf O O Hf O O O Hf O Hf O Bi O O O Bi O O O O O Bi O Bi O Bi Bi Bi O Bi Bi O O O O O O Bi Bi O Bi", "tags": "010100010111011111010101011000001110111100011011101101011010000110011010122222112222222112211212121211111112222112212221112122121212211111221111111111111111111111111111111111", "positions_angstrom": [[0.085, 1.847, 6.196], [1.53, 8.654, 9.279], [5.733, 1.923, 8.858], [0.556, 0.881, 11.029], [9.48, 2.924, 5.565], [9.494, 8.159, 6.136], [8.336, 3.964, 6.192], [10.418, 7.313, 11.426], [6.788, 7.422, 5.906], [3.14, 3.118, 11.212], [6.745, 1.99, 10.121], [2.068, 0.28, 11.159], [6.843, 3.628, 5.617], [5.609, 6.146, 11.48], [5.527, 7.71, 10.933], [2.108, 5.186, 14.247], [6.922, 8.135, 10.295], [7.817, 9.568, 12.727], [8.656, 5.58, 6.087], [5.762, 0.485, 13.615], [0.212, 9.227, 6.487], [0.157, 4.121, 11.119], [4.4, 2.756, 8.464], [5.988, 4.342, 16.311], [8.275, 7.118, 6.568], [8.035, 7.143, 9.75], [2.363, 9.962, 9.773], [4.267, 8.167, 5.125], [3.259, 9.254, 5.875], [3.869, 7.798, 8.243], [1.657, 8.867, 5.764], [5.261, 3.991, 5.878], [6.5, 0.737, 11.136], [7.481, 4.901, 12.854], [1.178, 8.032, 10.747], [4.216, 2.88, 5.253], [3.769, 3.748, 12.586], [5.71, 0.228, 15.242], [6.834, 4.975, 11.387], [3.855, 3.48, 9.794], [1.594, 2.156, 5.647], [10.28, 0.24, 6.0], [2.362, 7.375, 8.671], [4.532, 7.868, 9.698], [2.244, 9.915, 12.505], [8.092, 7.309, 8.188], [8.294, 1.802, 9.563], [3.138, 1.506, 11.229], [6.547, 3.44, 10.876], [3.715, 9.208, 7.445], [4.983, 3.054, 16.354], [9.336, 7.785, 10.368], [5.203, 6.975, 5.804], [3.822, 3.412, 15.267], [8.313, 3.641, 7.772], [7.02, 9.85, 15.664], [6.334, 10.15, 12.362], [0.012, 2.103, 7.798], [7.794, 5.623, 10.236], [4.516, 6.73, 7.244], [3.172, 1.799, 5.924], [5.078, 5.465, 5.178], [3.427, 1.845, 7.535], [1.699, 3.781, 11.058], [10.016, 3.755, 9.698], [3.462, 0.288, 5.368], [4.916, 3.97, 7.49], [5.808, 1.72, 15.919], [5.311, 8.883, 12.044], [9.313, 2.744, 8.666], [2.822, 3.746, 13.983], [0.502, 9.185, 8.105], [10.259, 0.458, 14.069], [4.751, 4.476, 23.71], [2.274, 2.721, 25.467], [5.084, 6.226, 25.521], [10.333, 2.718, 25.522], [2.275, 6.223, 25.468], [3.314, 0.82, 19.749], [9.906, 6.484, 19.533], [3.641, 9.723, 23.994], [7.523, 9.724, 25.466], [6.228, 7.972, 25.096], [0.977, 4.468, 25.097], [4.751, 0.974, 23.71], [2.223, 7.973, 23.509], [0.976, 7.969, 25.096], [6.148, 9.644, 21.552], [4.168, 7.33, 14.623], [0.979, 0.969, 25.097], [8.892, 9.722, 23.994], [0.809, 9.743, 21.706], [5.873, 0.914, 19.838], [10.003, 0.97, 23.709], [4.566, 2.504, 19.896], [7.474, 7.969, 23.509], [3.308, 8.11, 19.93], [2.274, 9.721, 25.467], [0.61, 8.255, 19.704], [7.525, 6.224, 25.469], [0.886, 2.691, 21.675], [3.392, 9.768, 21.853], [7.57, 4.524, 21.454], [5.913, 7.865, 19.73], [3.561, 6.037, 18.184], [1.902, 7.963, 21.361], [2.142, 4.388, 21.334], [3.64, 6.225, 23.994], [6.226, 0.972, 25.097], [5.083, 9.722, 25.521], [7.521, 2.721, 25.466], [4.73, 9.703, 20.075], [9.814, 9.784, 20.272], [10.334, 6.22, 25.519], [2.223, 4.472, 23.511], [5.072, 9.466, 18.04], [8.89, 2.719, 23.995], [8.891, 6.22, 23.994], [5.081, 2.725, 25.522], [0.925, 6.08, 21.04], [3.461, 2.536, 21.78], [6.173, 5.944, 21.153], [10.001, 4.468, 23.71], [1.078, 1.224, 16.628], [3.641, 2.724, 23.994], [7.473, 0.971, 23.51], [8.656, 2.706, 21.87], [6.226, 4.473, 25.098], [10.037, 2.687, 20.117], [7.471, 4.474, 23.511], [8.63, 6.321, 21.875], [2.224, 0.974, 23.509], [10.002, 7.971, 23.707], [7.237, 7.866, 21.386], [8.68, 1.023, 19.985], [3.345, 6.307, 21.812], [7.239, 1.024, 21.36], [3.855, 4.417, 20.179], [4.752, 7.974, 23.708], [10.333, 9.72, 25.521], [2.062, 0.92, 21.439], [5.768, 7.185, 16.61], [4.418, 6.374, 20.005], [8.593, 9.754, 21.89], [9.464, 1.287, 16.649], [0.045, 5.704, 11.425], [8.271, 6.328, 18.093], [9.876, 3.389, 12.337], [7.916, 4.315, 17.594], [1.362, 3.77, 19.516], [8.578, 8.151, 19.896], [8.801, 4.022, 15.692], [0.742, 0.877, 19.747], [1.667, 8.51, 15.086], [2.012, 4.66, 17.658], [10.993, 6.007, 18.004], [1.514, 10.246, 18.056], [6.267, 3.022, 20.972], [3.787, 8.2, 16.627], [9.457, 1.249, 12.274], [7.032, 8.429, 17.748], [7.984, 6.856, 14.75], [1.984, 0.408, 14.445], [9.305, 5.183, 14.037], [9.653, 2.783, 18.078], [4.27, 10.056, 15.532], [1.789, 2.533, 13.825], [10.162, 7.714, 12.955], [9.873, 10.028, 17.943], [4.448, 2.884, 17.879], [5.921, 6.013, 14.79], [8.892, 8.85, 14.432], [9.051, 4.523, 20.005], [2.364, 7.342, 13.537]]}, "run_times": ["melt and quench of 2 cells with the learned potential PET-MAD, 64 runs (174 atoms): 2,103 to 5,799 s each on 4 vCPUs (AMD EPYC, Intel Xeon).", "r²SCAN relaxation, 127 runs (174 atoms): 125 to 728 s each on 16 vCPUs (AMD EPYC, Intel Xeon).", "HSE06 single point, 4 runs (174 atoms): 515 to 901 s each on 16 vCPUs (AMD EPYC)."]}